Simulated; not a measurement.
{"formula": "La7SiBi2N2", "space_group": "I4/mmm", "property": "electric field gradients and quadrupole couplings", "method": {"name": "r²SCAN+rVV10", "program": "dft", "known_error": "In our tests on 74 crystals, 83 quadrupole couplings of various elements lay typically 10% from the measured ones, and within 25% four times in five, though small ones can be far off."}, "notes": ["The gradients are for atoms at rest. Vzz is the tensor's principal value of largest size. A coupling is the size of eQVzz/h, for the isotope's tabulated quadrupole moment Q (Stone, IAEA, INDC(NDS)-0833, 2021, and for Bi arXiv:2503.19488). A site's number counts its element's sites in the structure's order. The gradients are calculated with harder PAW data than usual, which can change the gradients at elements other than Bi by about a tenth.", "Spin–orbit coupling is left out, which can move the gradients at and beside Bi. In our tests it moved some heavy elements' by next to nothing, and Bi's in Bi₂Se₃ by over half."], "caution": "Some of these results are doubtful; see the notes after them.", "structure": {"cell": {"a": 4.989, "c": 26.709}, "sites": [["La", "2a", 0, 0, 0], ["La", "4e", 0, 0, 0.1906], ["La", "8g", 0, 0.5, 0.0863], ["Si", "2b", 0, 0, 0.5], ["Bi", "4e", 0, 0, 0.3188], ["N", "4e", 0, 0, 0.1001]], "relaxed_in": "r²SCAN+rVV10", "starting_structure": "a calculated one from the Alexandria database"}, "values": {"sites": {"La1": {"Vzz_1e21_V_per_m2": -17.0, "asymmetry": 0.0, "isotope": "139La", "quadrupole_coupling_size_MHz": 84.7, "highest_NQR_line_MHz": 18.2}, "La2": {"Vzz_1e21_V_per_m2": -18.2, "asymmetry": 0.0, "isotope": "139La", "quadrupole_coupling_size_MHz": 90.4, "highest_NQR_line_MHz": 19.4}, "La3": {"Vzz_1e21_V_per_m2": -26.5, "asymmetry": 0.11, "isotope": "139La", "quadrupole_coupling_size_MHz": 132, "highest_NQR_line_MHz": 28.2}, "Si": {"Vzz_1e21_V_per_m2": -0.27, "asymmetry": 0.0}, "Bi": {"Vzz_1e21_V_per_m2": -10.4, "asymmetry": 0.0, "Vzz_axis": "along c (towards a neighbouring La)", "isotope": "209Bi", "quadrupole_coupling_size_MHz": 106, "highest_NQR_line_MHz": 17.7}, "N": {"Vzz_1e21_V_per_m2": 0.12, "asymmetry": 0.0, "isotope": "14N", "quadrupole_coupling_size_MHz": 0.057, "highest_NQR_line_MHz": 0.043}}}, "ground_state": {"method": "r²SCAN+rVV10", "program": "dft", "energy_above_hull_meV_per_atom": 30, "magnetic_order": "none"}, "notes_on_the_results": {"notes": ["By Löwdin's projections, Bi's p orbital along the axis of Vzz holds 1.32 electrons, and the two across it 1.29 each on average. These counts move charge from anions to cations, so they compare only between sites with like neighbours, and to about 0.03 electron. In our tests an imbalance of under 0.2 electron followed the gradient poorly.", "At La1, La2, La3, Si and N, a coarser mesh of k-points may change the gradient by up to a quarter, or by 0.04 × 10²¹ V/m² where it is small."]}, "run_times": {"this_property": ["r²SCAN+rVV10 single point with electric field gradients (12 atoms, 675 k-points, 800 eV cutoff): 58 s on 16 vCPUs (AMD EPYC).", "r²SCAN+rVV10 single point with electric field gradients (12 atoms, 256 k-points, 800 eV cutoff): 1.8 min on 4 vCPUs (AMD EPYC).", "r²SCAN+rVV10 single point (12 atoms, 256 k-points): 51 s on 4 vCPUs (AMD EPYC).", "Together these used 26 vCPU-minutes."]}}